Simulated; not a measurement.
{"formula": "Rb2CO3", "space_group": "Pnma", "property": "dielectric response", "method": {"name": "r²SCAN perturbation theory, at 0 K", "program": "dft", "known_error": "In our tests against measurements, in r²SCAN, electronic permittivities of main-group and closed-shell compounds were typically 4% too high (65 crystals), and static ones under 20 were 4% off (85, mostly measured at room temperature)."}, "notes": ["The indices and the reflectance, at normal incidence, hold well below the gap and above the vibrations, and the polarisability is by Clausius and Mossotti's relation. A single permittivity is a mean over directions, and the single index and the reflectance follow from the mean electronic permittivity. The principal indices are listed lowest first, and the birefringence is their spread.", "Tensors have x along a and y in the plane of a and b, and a Born tensor is that of the atom at its site's listed position, with a row for each direction of the field. An element's sites are numbered in the structure's order.", "The listed frequencies are harmonic, at Γ and transverse, with each degenerate set given once. Stability away from Γ wasn't calculated.", "The remaining notes are on the crystal's structure and ground state.", "The gap in r²SCAN is typically 20 to 30% too narrow, by our tests."], "structure": {"cell": {"a": 7.484, "b": 5.952, "c": 9.98}, "sites": [["Rb", "4c", 0.0329, 0.25, 0.2265], ["Rb", "4c", 0.1841, 0.25, 0.5823], ["C", "4c", 0.2568, 0.25, 0.9176], ["O", "4c", 0.3221, 0.25, 0.0379], ["O", "8d", 0.2258, 0.0618, 0.8575]], "relaxed_in": "r²SCAN", "starting_structure": "a calculated one from the Materials Project"}, "values": {"static_permittivity": 6.43, "electronic_permittivity": 2.3, "ionic_permittivity": 4.13, "refractive_index": 1.52, "principal_refractive_indices": [1.454, 1.538, 1.554], "birefringence": 0.1, "reflectance_below_the_gap": 0.042, "electronic_polarisability_Å3_per_formula_unit": 8.01, "static_permittivity_tensor": [[7.44, 0, 0], [0, 6.05, 0], [0, 0, 5.79]], "electronic_permittivity_tensor": [[2.11, 0, 0], [0, 2.42, 0], [0, 0, 2.37]], "born_charges_e": [{"site": "Rb1", "mean": 1.28, "tensor": [[1.33, 0, -0.04], [0, 1.25, 0], [0, 0, 1.26]]}, {"site": "Rb2", "mean": 1.19, "tensor": [[1.05, 0, 0.1], [0, 1.26, 0], [0.03, 0, 1.25]]}, {"site": "C", "mean": 2.03, "tensor": [[0.41, 0, 0.91], [0, 3.06, 0], [1.0, 0, 2.61]]}, {"site": "O1", "mean": -1.51, "tensor": [[-1.07, 0, -0.44], [0, -1.18, 0], [-0.52, 0, -2.29]]}, {"site": "O2", "mean": -1.49, "tensor": [[-0.87, -0.19, -0.21], [-0.23, -2.2, -0.53], [-0.27, -0.52, -1.42]]}], "infrared_active_frequencies_cm-1": [43, 47, 75, 76, 98, 99, 99, 118, 120, 136, 136, 145, 146, 153, 185, 191, 682, 683, 687, 869, 870, 1064, 1064, 1392, 1409, 1461], "permittivity_that_each_adds": [0.79, 0.0, 0.01, 0.05, 0.02, 0.03, 0.02, 0.4, 0.0, 0.0, 0.21, 0.87, 1.0, 0.47, 0.03, 0.03, 0.0, 0.0, 0.0, 0.0, 0.0, 0.0, 0.0, 0.09, 0.1, 0.01], "other_optical_frequencies_cm-1": [34, 35, 53, 57, 60, 66, 71, 73, 76, 76, 77, 80, 97, 97, 108, 113, 114, 121, 137, 138, 142, 145, 147, 147, 148, 158, 167, 172, 185, 683, 683, 684, 684, 687, 870, 871, 1064, 1065, 1398, 1403, 1411, 1411, 1413], "highest_polar_longitudinal_frequency_cm-1": 1498}, "measured": ["Measured on Rb2CO3 (P21/c): static permittivity 4.87 (298 K, at 5 kHz).", "Measured on Rb2CO3 (P21/c): static permittivity 6.7 (292 K, at 0.167 MHz)."], "ground_state": {"method": "r²SCAN", "program": "dft", "energy_above_hull_meV_per_atom": 0, "magnetic_order": "none"}, "notes_on_the_results": {"notes": ["Of the 4.13 that the ions add to the mean permittivity, 1.00 comes from the vibration at 146 cm⁻¹ (kinetic energy 60% O, 26% Rb and 14% C), 0.87 from that at 145 cm⁻¹ (68% O, 21% Rb and 11% C) and 0.79 from that at 43 cm⁻¹ (67% Rb and 31% O). The polar vibrations' mean frequency, weighted by what each adds and taken over inverse squares, is 84 cm⁻¹.", "The lowest optical vibration's kinetic energy is 70% Rb and 28% O, and the highest one's 71% C and 29% O.", "The structure's symmetry forbids piezoelectricity."]}, "run_times": {"this_property": ["r²SCAN DFPT Γ-point phonons, permittivity and Born charges with their ground state (24 atoms, 24 k-points, further k-points of its own for the field's response): 1.8 min on 16 vCPUs (Intel Xeon)."]}}